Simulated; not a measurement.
{"formula": "Na3Ca3AlP4", "space_group": "P6_3mc", "property": "surface energy and band edges", "of": {"face": "(1 0 -1 0)", "termination": "Ca, with 2 Na at 0.66 Å beneath it as cut"}, "method": {"name": "r²SCAN on a slab, with HSE06 for the band edges that are marked so", "program": "dft", "known_error": "In our tests on ten faces, ionisation energies were on average 0.4 eV off in HSE06 and 0.8 in r²SCAN, and up to 1.1 and 1.7 too low (MgO), and seven faces' affinities 0.3 and 0.4 eV off on average, and up to 0.9 and 1.2; the surface energy is untested."}, "notes": ["The band edges are the crystal's own, and leave out the face's states in the gap.", "The slab is bare and stoichiometric. A learned potential (PET-OMat) chose its cut and starting positions, from which r²SCAN relaxed it, with its middle held. A reconstruction may have been missed.", "The remaining notes are on the crystal's structure and ground state.", "The gap in r²SCAN is typically 20 to 30% too narrow, by our tests."], "caution": "Some of these results are doubtful; see the notes after them.", "structure": {"cell": {"a": 9.158, "c": 7.025}, "sites": [["Na", "6c", 0.1357, 0.8643, 0], ["Ca", "6c", 0.474, 0.526, 0.3301], ["Al", "2b", "1/3", "2/3", 0.7096], ["P", "2b", "1/3", "2/3", 0.0546], ["P", "6c", 0.1919, 0.8081, 0.603]], "relaxed_in": "r²SCAN", "starting_structure": "a measured one from the Crystallography Open Database", "slab": {"atoms": 66, "thickness_A": 23.8, "surface_cell": {"a": 7.02, "b": 9.16, "gamma": 90.0}}}, "values": {"surface_energy_J_per_m2": 0.55, "ionisation_energy_eV": 2.59, "electron_affinity_eV": 1.04, "ionisation_energy_hse06_eV": 2.79, "electron_affinity_hse06_eV": 0.89, "gap_at_face_eV": 1.37, "empty_surface_states_below_conduction_bottom_eV": 0.17, "tensile_surface_stress_averaged_over_directions_N_per_m": 0.0, "outer_atoms_move_out_from_slab_middle_A": {"Ca": -0.27}}, "ground_state": {"method": "r²SCAN", "program": "dft", "energy_above_hull_meV_per_atom": 0, "magnetic_order": "none"}, "notes_on_the_results": {"notes": ["The lowest of the face's empty states lies only 1.22 eV under the vacuum level, and so may reach well outside the face.", "The cut breaks 6.2 Ca–P (3.17 Å) and 6.2 Na–P (2.81 Å) bonds per nm², besides 3.1 Ca–P (3.44 Å) contacts, for the two new faces together."]}, "run_times": {"this_property": ["The learned potential PET-OMat, first guess at the structure, which DFT may not use (22 atoms): 8 s on 4 vCPUs (Intel Xeon).", "The learned potential PET-OMat, screening and relaxations of candidate slabs, 3 runs (at most 128 atoms): from 2.0 min (1 face) to 6.2 min (12 faces) on 16 vCPUs (AMD EPYC), summing to 11 min.", "r²SCAN relaxation in a fixed cell, 6 runs (cell with vacuum): from 29 s (66 atoms, 6 k-points, 4 steps) to 79 s (110 atoms, 6 k-points, 4 steps) on 16 vCPUs (AMD EPYC), summing to 5.3 min.", "r²SCAN single point, 7 runs (cell with vacuum): from 16 s (44 atoms, 9 k-points) to 69 s (132 atoms, 3 k-points) on 16 vCPUs (AMD EPYC), summing to 4.4 min.", "r²SCAN single point, 5 runs: from 21 s (22 atoms, 36 k-points) to 46 s (44 atoms, 4 k-points, cell with vacuum) on 4 vCPUs, summing to 2.8 min.", "r²SCAN single point with band energies, 3 runs (cell with vacuum): from 64 s (66 atoms, 9 k-points, bands at 14 k-points) to 3.3 min (110 atoms, 6 k-points, bands at 14 k-points) on 16 vCPUs (AMD EPYC), summing to 7.7 min.", "r²SCAN single point with band energies, 2 runs (22 atoms, bands at 1 k-point): 18 s (3×3×3 k-mesh) and 21 s (36 k-points) on 4 vCPUs (AMD EPYC).", "HSE06 single point, 4 runs: from 30 s (22 atoms, 36 k-points) to 3.5 min (88 atoms, 2 k-points, cell with vacuum) on 16 vCPUs (AMD EPYC), summing to 6.3 min.", "Together these used 9.4 vCPU-hours.", "These runs were for 3 cuts of its faces together."]}}